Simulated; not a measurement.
{"formula": "NiPt(BO3)2", "space_group": "R-3", "property": "lattice thermal conductivity", "of": {"temperature_K": 300}, "method": {"name": "the phonons' Boltzmann equation with three-phonon, four-phonon and isotope scattering but none by spins, and wave-like tunnelling between branches, on forces from r²SCAN+U", "program": "The DFT code, phono3py 4.13 and FourPhonon 1.3, with our own scripts for the force constants", "known_error": "In our test of r²SCAN near 300 K on 44 crystals that are bonded in three dimensions, it lay typically 13% above single crystals' measured values and 50% above polycrystals', and one in ten was off by a factor of 2. None of those was a metal or a magnet, or held hydrogen."}, "notes": ["Ni and Pt are ordered here on sites with like surroundings, over which a real sample may mix them at random. The conductivity is the ordered model's. Scattering by disorder is left out, so the disordered alloy's may be several times lower, above all where it mixes unlike masses.", "The conductivity is a mean over directions, for the perfect lattice as it is at 0 K, whether or not that survives to this temperature.", "The force constants were fitted to the forces in 142 randomly displaced supercells, with Born charges found by perturbation theory with PBEsol+U, on the crystal as relaxed in that, with a U of 6.2 eV on Ni.", "The forces are those of the ferromagnetic state that was calculated, at 0 K. Heat that the spins carry is left out, and so is their scattering of phonons. That scattering would lower the lattice's part, above all where the spins are disordered. In our test at 300 K, MnF₂, MnO and MnTe, and NiO and Fe₂O₃ with a U, came out at 0.7 to 1.4 times their measured conductivities, but Cr₂O₃ at 3.4 times.", "The strongest bonds set the cubic forces' share, which says little of a loosely held atom.", "The carriers' medians are weighted by the heat that each mode carries, and that of the free path needn't be the product of the other two. These medians follow whichever modes still carry the heat, so more scattering can raise them.", "Branches are counted from the lowest at each wavevector.", "The phonons' mesh has 1,089 wavevectors, and a listed mode's share of the heat is that of all its equivalent wavevectors together. The modes nearest Γ also stand for the longer waves that the mesh misses, so their shares, and those of the lowest frequencies, depend on the mesh.", "Tunnelling between branches is in the conductivity, and is left out of the shares of the heat and of the medians.", "The grains' walls are taken to scatter every phonon. The values by axis within one grain include tunnelling.", "The heat capacity and the diffusivity too are the vibrations' alone.", "Wavevectors q are in the reciprocal axes of the conventional cell.", "The values leave out spin–orbit coupling.", "The remaining notes are on the crystal's structure and ground state.", "In our tests on oxides of divalent Mn or Ni, the gap in r²SCAN with a U was mostly too narrow, by up to 1.8 eV.", "r²SCAN+U can choose the wrong magnetic order, or give one to a crystal that really has none."], "caution": "The crystal's structure or ground state is in some doubt; see the notes after the results.", "structure": {"cell": {"a": 4.649, "c": 14.558}, "sites": [["Ni", "3a", 0, 0, 0], ["Pt", "3b", 0, 0, 0.5], ["B", "6c", 0, 0, 0.2459], ["O", "18f", 0.0033, 0.2971, 0.2478]], "relaxed_in": "r²SCAN+U (U = 2.4 eV on Ni)", "starting_structure": "a guess, made by putting other elements into another crystal's structure, and relaxing or resizing it with learned potentials"}, "values": {"conductivity_W_per_m_K": 31, "conductivity_by_axis_W_per_m_K": {"a": 36, "b": 36, "c": 20}, "isotopically_pure_conductivity_W_per_m_K": 31, "conductivity_in_100_nm_grains_W_per_m_K": 14, "conductivity_by_axis_within_one_100_nm_grain_W_per_m_K": {"a": 17, "b": 17, "c": 9.7}, "frequency_below_which_heat_is_carried_in_100_nm_grains_cm-1": {"50%": 117, "90%": 271}, "percent_of_heat_by_the_lowest_three_branches_in_100_nm_grains": 81, "lattice_thermal_diffusivity_mm2_per_s": 11, "isochoric_heat_capacity_MJ_per_m3_K": 2.76, "heat_carriers": {"median_free_path_nm": 110, "median_speed_km_per_s": 3.6, "median_lifetime_ps": 27, "percent_of_heat_capacity_that_carries_half_the_heat": 1.4}, "frequency_below_which_heat_is_carried_cm-1": {"50%": 94, "90%": 171}, "percent_of_heat_by_frequency_cm-1": {"0 to 50": 17, "50 to 100": 38, "100 to 150": 31, "150 to 200": 6, "200 to 250": 2, "250 to 300": 3, "over 300": 3}, "percent_of_heat_by_branch": {"1": 23, "2": 40, "3": 28, "4": 1, "5": 1, "6": 0, "7 to 30": 7}, "modes_that_carry_the_most_heat": [{"branch": 2, "at": "q = (1/11, 0, 0)", "equivalent_wavevectors": 6, "frequency_cm-1": 34, "speed_km_per_s": 4.7, "lifetime_ps": 180, "percent_of_heat": 5.7}, {"branch": 3, "at": "q = (1/11, 0, 0)", "equivalent_wavevectors": 6, "frequency_cm-1": 58, "speed_km_per_s": 7.6, "lifetime_ps": 60, "percent_of_heat": 4.8}, {"branch": 2, "at": "q = (1/11, 0, 1/3)", "equivalent_wavevectors": 6, "frequency_cm-1": 37, "speed_km_per_s": 3.6, "lifetime_ps": 180, "percent_of_heat": 2.9}, {"branch": 3, "at": "q = (0, 0, 1/3)", "equivalent_wavevectors": 2, "frequency_cm-1": 43, "speed_km_per_s": 5.5, "lifetime_ps": 130, "percent_of_heat": 2.2}, {"branch": 3, "at": "q = (0, 1/11, 1/3)", "equivalent_wavevectors": 6, "frequency_cm-1": 67, "speed_km_per_s": 6.3, "lifetime_ps": 40, "percent_of_heat": 2.0}, {"branch": 1, "at": "q = (0, 1/11, 1/3)", "equivalent_wavevectors": 6, "frequency_cm-1": 39, "speed_km_per_s": 3.8, "lifetime_ps": 110, "percent_of_heat": 2.0}, {"branch": 3, "at": "q = (1/11, 0, 1/3)", "equivalent_wavevectors": 6, "frequency_cm-1": 75, "speed_km_per_s": 6.9, "lifetime_ps": 32, "percent_of_heat": 1.9}, {"branch": 2, "at": "q = (2/11, 0, 1/3)", "equivalent_wavevectors": 6, "frequency_cm-1": 65, "speed_km_per_s": 4.4, "lifetime_ps": 92, "percent_of_heat": 1.7}], "heat_capacity_weighted_anharmonic_linewidth_percent_of_frequency": 0.79, "cubic_forces_at_classical_thermal_displacements_percent_of_harmonic": 12, "four_phonon_percent_of_heat_carrying_phonons_scattering": 3, "tunnelling_percent_of_conductivity": 1}, "ground_state": {"method": "r²SCAN+U", "program": "dft", "energy_above_hull_meV_per_atom": 0, "magnetic_order": "ferromagnetic", "kind_of_order_is_decided_in_this_method": false}, "notes_on_the_results": {"notes": ["The conductivity would be 3% higher without four-phonon scattering, and unchanged in the relaxation-time approximation.", "Our own correction for the longest sound waves, which phono3py's mesh samples poorly, gives 11% of the conductivity.", "By the fitted force constants, the lowest optical mode at Γ is 228 cm⁻¹, moving the atoms mostly perpendicular to c, with 74% of its kinetic energy on Ni and 21% on Pt; and the lowest mode of the waves that double the cell, at q = (0, 0, 3/2), is 95 cm⁻¹, moving the atoms mostly perpendicular to c, with 71% of its kinetic energy on Pt and 24% on O. A mode can be low because its atoms are heavy, so these shares needn't show which atom is held most loosely.", "A separate calculation of its harmonic spectrum, by frozen waves, found no imaginary mode at its own wavevectors.", "The remaining notes are on the crystal's structure and ground state.", "The magnetic order is undecided, since the lowest states are too close to rank with confidence.", "The gap depends on the order: in r²SCAN+U and on the same k-points, another state, with opposed spins and no net moment, has a gap that is 0.05 eV wider."]}, "run_times": {"this_property": ["Drawing of randomly displaced supercells: 2 s on 4 vCPUs (Intel Xeon).", "r²SCAN+U single point, 118 runs (spin-polarised): from 6 s (50 atoms, 6 k-points) to 26 s (50 atoms, 9 k-points) on 16 vCPUs, summing to 24 min.", "r²SCAN+U single point, 28 runs (spin-polarised): from 10 s (30 atoms, 9 k-points) to 16 s (40 atoms, 9 k-points) on 4 vCPUs (AMD EPYC), summing to 5.8 min.", "PBEsol+U single point, 2 runs (10 atoms, spin-polarised): 4 s (100 k-points) and 7 s (448 k-points) on 4 vCPUs (AMD EPYC).", "PBEsol+U relaxation (10 atoms, 100 k-points, spin-polarised, 5 steps): 6 s on 4 vCPUs (AMD EPYC).", "PBEsol+U single point with band energies (10 atoms, 448 k-points, bands at 141 k-points, spin-polarised): 10 s on 16 vCPUs (AMD EPYC).", "PBEsol+U single point with band energies, 2 runs (10 atoms, 448 k-points, spin-polarised): 8 s (bands at 38 k-points) and 9 s (bands at 49 k-points) on 4 vCPUs (AMD EPYC).", "PBEsol+U DFPT permittivity and Born charges with their ground state (10 atoms, 196 k-points, further k-points of its own for the field's response, spin-polarised): 22 s on 16 vCPUs (AMD EPYC).", "phono3py and FourPhonon, phonon Boltzmann transport with three-phonon scattering and randomly sampled four-phonon processes, after a fit of force constants to given forces (10 atoms, 1,089 three-phonon q-points): 3.8 min on 16 vCPUs (Intel Xeon).", "Together these used 8.1 vCPU-hours."]}}